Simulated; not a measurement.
{"formula": "LaInO3", "space_group": "Pnma", "property": "infrared spectrum", "method": {"name": "r²SCAN, from the harmonic vibrations at Γ and the Born charges", "program": "dft", "known_error": "In our tests of r²SCAN on 200 measured infrared and Raman lines of 41 crystals, half of the frequencies were within 1.6% and nine in ten within 7%, soft ones worst, but no intensity was compared with a measurement."}, "notes": ["By symmetry, the optical modes are 7Ag + 5B1g + 7B2g + 5B3g, seen in Raman spectra alone; 9B1u + 7B2u + 9B3u, seen in infrared spectra alone; and 8Au, seen in neither.", "The lines are at their harmonic, transverse frequencies. Stability away from Γ wasn't calculated. Only some are described one by one, mostly the strongest. Intensities are areas, averaged over directions and for a mole of the formula as it's written. A relative one has the largest as 100, and is null where symmetry forbids the line. Brackets give the direction of the field that is absorbed. Only the main shares of the kinetic energy are given. A line with no motion named may still stretch bonds.", "The remaining notes are on the crystal's structure and ground state.", "The gap in r²SCAN is typically 20 to 30% too narrow, by our tests."], "caution": "Some of these results are doubtful; see the notes after them.", "structure": {"cell": {"a": 5.949, "b": 8.252, "c": 5.734}, "sites": [["La", "4c", 0.0533, 0.25, 0.4845], ["In", "4a", 0, 0, 0], ["O", "4c", 0.4552, 0.25, 0.6129], ["O", "8d", 0.1984, 0.5598, 0.6961]], "relaxed_in": "r²SCAN", "starting_structure": "a measured one from the Crystallography Open Database"}, "values": {"infrared_active_lines": 25, "strongest_line_cm-1": 342, "its_intensity_km_per_mol": 718, "total_intensity_km_per_mol": 4158, "highest_polar_longitudinal_frequency_cm-1": 609, "lines": [{"frequency_cm-1": 75, "symmetry": "Au", "relative_intensity": null, "raman_active": false, "kinetic_energy": "La 61%, In 21%, O 18%"}, {"frequency_cm-1": 138, "symmetry": "B1u (∥ c)", "relative_intensity": 30, "raman_active": false, "kinetic_energy": "La 45%, In 31%, O 24%"}, {"frequency_cm-1": 195, "symmetry": "B2u (∥ b)", "relative_intensity": 31, "raman_active": false, "kinetic_energy": "In 63%, O 36%"}, {"frequency_cm-1": 214, "symmetry": "B1u (∥ c)", "relative_intensity": 36, "raman_active": false, "kinetic_energy": "O 62%, In 32%"}, {"frequency_cm-1": 252, "symmetry": "B3u (∥ a)", "relative_intensity": 95, "raman_active": false, "kinetic_energy": "O 59%, In 32%"}, {"frequency_cm-1": 260, "symmetry": "B3u (∥ a)", "relative_intensity": 21, "raman_active": false, "kinetic_energy": "O 61%, In 26%"}, {"frequency_cm-1": 325, "symmetry": "B2u (∥ b)", "relative_intensity": 84, "raman_active": false, "kinetic_energy": "O 90%"}, {"frequency_cm-1": 342, "symmetry": "B1u (∥ c)", "relative_intensity": 100, "raman_active": false, "kinetic_energy": "O 90%"}, {"frequency_cm-1": 512, "symmetry": "B3u (∥ a)", "relative_intensity": 28, "raman_active": false, "kinetic_energy": "O 95%", "motion": "stretches In–O"}, {"frequency_cm-1": 611, "symmetry": "B3g", "relative_intensity": null, "raman_active": true, "kinetic_energy": "O 100%", "motion": "stretches In–O"}], "all_absorbing_lines_cm-1": [98, 107, 108, 126, 138, 148, 181, 194, 195, 214, 223, 234, 246, 252, 260, 307, 325, 342, 363, 455, 480, 503, 508, 512, 543], "their_relative_intensities": [4, 1, 18, 19, 30, 13, 12, 11, 31, 36, 5, 1, 8, 95, 21, 0, 84, 100, 12, 0, 15, 5, 16, 28, 15]}, "ground_state": {"method": "r²SCAN", "program": "dft", "energy_above_hull_meV_per_atom": 0, "magnetic_order": "none"}, "notes_on_the_results": {"notes": ["The second strongest line, at 252 cm⁻¹, is 95% as strong as the strongest, so a small error could make them change places.", "The Born charges, as means over directions and each element's atoms, are 4.15 for La, 3.37 for In and −2.51 for O.", "The remaining notes are on the crystal's structure and ground state.", "Only estimates put some other structures of this formula higher, so one may still be lower. They rest partly on a stored DFT result in the DFT code's r²SCAN, and partly on structures that a learned potential relaxed, and DFT didn't."]}, "run_times": {"this_property": ["r²SCAN DFPT Γ-point phonons, permittivity and Born charges with their ground state (20 atoms, 36 k-points, 144-point k-mesh for the field's response in a reduced basis): 4.4 min on 16 vCPUs (AMD EPYC)."]}}